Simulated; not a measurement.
{"formula": "BaS", "space_group": "Fm-3m", "property": "the elastic constants, and the bulk, shear and Young's moduli", "method": {"name": "small strains, starting from the crystal as relaxed in rev-vdW-DF2", "program": "VASP 6.6.1", "run_in": "rev-vdW-DF2", "as_run": ["VASP strained the relaxed crystal, in rev-vdW-DF2."], "in_general": "The cell is strained slightly along each independent direction, its atoms are relaxed, and the elastic constants are read from the stresses, in the ground state's own method and magnetic order. The moduli are Hill's means for a dense polycrystal at 0 K. They say how a perfect crystal gives at first, and nothing of when it yields or breaks. Our DFT code, VASP or ABINIT gives the forces and stresses, and our own scripts fit the constants to them. Outside our DFT code they also relax the atoms, and they correct VASP's stress for its cutoff."}, "notes": ["VASP strained the relaxed crystal, in rev-vdW-DF2."], "values": {"bulk_modulus_in_GPa": 45, "shear_modulus_in_GPa": 26, "Young's_modulus_in_GPa": 65}, "structure": {"cell": {"a": 6.376}, "sites": [["Ba", "4a", 0, 0, 0], ["S", "4b", 0.5, 0.5, 0.5]], "relaxed_in": "rev-vdW-DF2", "starting_structure": "a measured one from the Crystallography Open Database"}, "notes_on_the_results": {"notes": ["Elastic constants in GPa (atoms relaxed under strains of about 1%): C₁₁ = 103, C₁₂ = 16.1, C₄₄ = 17.9.", "A polycrystal, by Hill's mean: bulk modulus 45.2 GPa, shear modulus 25.8 GPa, Young's modulus 65.1 GPa, Poisson's ratio 0.26."]}, "run_times": {"this_calculation": ["The learned potential PET-OMat, finite-difference Hessian to precondition DFT's relaxation, 2 runs (2 atoms): 1 s each on 4 vCPUs (AMD EPYC).", "VASP, rev-vdW-DF2 relaxation in a fixed cell for the elastic constants, 2 runs (2 atoms, 7×7×7 k-mesh, 1 step): 22 to 24 s each on 16 vCPUs (AMD EPYC).", "Together these used 12 vCPU-minutes."]}}